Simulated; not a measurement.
{"formula": "Hg2PuO5", "space_group": "C2/c", "property": "relaxed structure and formation energy", "method": {"name": "r²SCAN", "program": "dft", "known_error": "On compounds of Pa to Cm in our tests, with or without rVV10, it missed over 50 measured formation enthalpies by 0.07 to 0.08 eV per atom and 147 volumes by 2.2% on average."}, "notes": ["A learned potential took the relaxation's first steps, and DFT finished it. No distortion of lower symmetry was looked for, except any that an order of spins or orbitals brings, so the crystal may be unstable against one.", "The values with spin–orbit coupling rest on a further run, with no atom moved and the spins started along c. All the others leave it out. With Pa to Cm we haven't tested the coupling's effect on the formation energy against measurement, and it can differ much between functionals and between programs.", "The hull is built from a list of measured and predicted phases of these elements, in the same method. Most of those were relaxed by a learned potential and then loosely by DFT, which in a few left the potential's cell as it was.", "In our tests the cohesive energies of Th to Cm missed by up to 1 eV per atom.", "The density takes Pu's mass number as 244.", "A label such as O1 counts that element's sites, in the structure's order.", "Our list of phases has no other structure of this formula, so none was compared.", "A partly filled 5f shell has several states in r²SCAN, and a calculation can end in one that is up to 0.1 eV per atom above the lowest, with another gap and another ranking of the magnetic orders.", "The moments on plutonium are the spins alone, without the orbital moment, which opposes the spin and is usually as large or larger. The real moments on plutonium, and their order, may be quite different, or they may vanish.", "Plutonium has no stable isotope, so this crystal is radioactive.", "r²SCAN can choose the wrong magnetic order, or give one to a crystal that really has none."], "values": {"formation_energy_eV_per_atom": -1.466, "energy_above_hull_meV_per_atom": 82, "cohesive_energy_eV_per_atom": 3.76, "band_gap_eV": 1.33, "gap_is_direct": false, "least_direct_gap_eV": 1.34, "density_g_per_cm3": 9.59, "volume_Å3_per_atom": 15.7, "magnetic_order": "ferromagnetic", "kind_of_order_is_decided_in_this_method": true, "net_moment_μB_per_formula_unit": 2.0, "formation_energy_with_spin_orbit_eV_per_atom": -1.51, "band_gap_with_spin_orbit_eV": 1.24, "dimensions_of_bonding": 3, "is_polar": false, "nearest_neighbours_Å": {"Pu–O": 1.79, "Hg–O": 2.04}, "neighbours": {"Hg": "4 O (2 at 2.04 to 2.11 and 2 at 2.57 to 2.61 Å, the nearest two 149° apart) [HgO₄, with angles of 75 to 149°; 1 more O at 2.93 Å]", "Pu": "6 O (2 at 1.79, 2 at 2.14 and 2 at 2.43 Å, the nearest two 180° apart) [PuO₆ octahedron, uneven bonds, angles 86 to 94°]", "O1": "2 Hg at 2.11 Å (135° apart) and 2 Pu at 2.43 Å", "O2": "1 Pu at 1.79 Å and 1 Hg at 2.57 Å", "O3": "2 Hg at 2.04 and 2.61 Å and 1 Pu at 2.14 Å"}, "shortest_distances_of_other_pairs_Å": {"Hg–Pu": 3.4, "Hg–Hg": 3.56}, "lowest_mixture_of_other_formulas": [{"formula": "HgO", "space_group": "Pnma", "share_of_atoms": 0.5, "formation_energy_eV_per_atom": -0.403, "structure_is_from": "the Materials Project"}, {"formula": "PuO2", "space_group": "Fm-3m", "share_of_atoms": 0.375, "formation_energy_eV_per_atom": -3.581, "structure_is_from": "the Materials Project"}, {"formula": "O2", "space_group": "C2/m", "share_of_atoms": 0.125, "formation_energy_eV_per_atom": -0.028, "structure_is_from": "the Materials Project"}], "energy_above_that_mixture_meV_per_atom": 82}, "structure": {"cell": {"a": 12.223, "b": 5.059, "c": 8.562, "beta": 108.41}, "sites": [["Hg", "8f", 0.1674, 0.3876, 0.3073], ["Pu", "4a", 0, 0, 0], ["O", "4e", 0, 0.2263, 0.25], ["O", "8f", 0.0819, 0.2671, 0.9551], ["O", "8f", 0.1603, 0.1728, 0.6443]], "relaxed_in": "r²SCAN", "before_relaxation": {"source": "a calculated one from the Alexandria database", "space_group": "C2/c", "cell": {"a": 12.117, "b": 5.301, "c": 8.457, "beta": 109.6}, "sites": [["Hg", "8f", 0.163, 0.4414, 0.3025], ["Pu", "4a", 0, 0, 0], ["O", "4e", 0, 0.203, 0.25], ["O", "8f", 0.088, 0.2647, 0.9602], ["O", "8f", 0.1581, 0.1892, 0.6396]]}}, "notes_on_the_results": {"notes": ["Through its 4 O, Hg shares corners with 3 Hg (Hg–O–Hg 99 to 135°) and 5 Pu. Through its 6 O, Pu shares corners with 10 Hg and 2 Pu (Pu–O–Pu 124°).", "The formation energy is relative to solid Hg, distorted δ-Pu (not its usual form, antiferromagnetic in r²SCAN, unlike the real metal) and O₂ molecules.", "The band gap is indirect, from the zone-boundary point k = (0.5, 0.5, 0) to a point near k = (0, 0.52, 0). At their nearest, the two edges' k-points lie 0.27 Å⁻¹ apart. Both edges of the gap belong to the majority spin. The least direct gap within one spin lies at the zone-boundary point k = (0.5, 0.5, 0). r²SCAN puts the filled 5f levels of plutonium too high and the empty ones too low, so the real gap may be much wider than r²SCAN's, as it was by 1.5 to 2 eV in our tests of three dioxides. Here k is in the reciprocal axes of the conventional cell."]}, "run_times": {"relaxation_and_ground_state": ["The learned potential PET-OMat, first guess at the structure, which DFT may not use (16 atoms): 9 s on 4 vCPUs (AMD EPYC).", "r²SCAN single point, 6 runs (16 atoms): from 13 s (36 k-points, light settings) to 83 s (36 k-points, spin-polarised) on 4 vCPUs (Intel Xeon), summing to 4.3 min.", "r²SCAN single point, 18 runs (spin-polarised): from 17 s (32 atoms, 18 k-points, light settings) to 4.5 min (32 atoms, 120 k-points) on 16 vCPUs (Intel Xeon), summing to 22 min.", "r²SCAN relaxation (16 atoms, 72 k-points, spin-polarised, 13 steps): 3.9 min on 16 vCPUs (Intel Xeon).", "r²SCAN single point with band energies, 3 runs (16 atoms, spin-polarised): from 26 s (30 k-points, bands at 17 k-points) to 90 s (240 k-points, bands at 91 k-points) on 16 vCPUs (Intel Xeon), summing to 3.4 min.", "r²SCAN+SOC single point with band energies (16 atoms, 30 k-points, bands at 17 k-points): 1.7 min on 16 vCPUs (Intel Xeon).", "Together these used 8.4 vCPU-hours."]}}